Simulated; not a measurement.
{"pair": "Cd–Cd", "atomic_numbers": [48, 48], "series": ["Short-range repulsion between Cd and another atom", "Short-range repulsion between two atoms of one element"], "about": "The energy of two neutral atoms as they're pushed together, over that of the separate atoms in the same method. It sets how an ion scatters and slows in plasma etching, sputtering and implantation. Each value is that of the lowest electronic state found with the nuclei at rest. A real collision can be too fast to stay in that state, and can eject electrons, and in a solid the neighbours change the last few eV.", "method": "All-electron calculations in PySCF, spin-unrestricted, with scalar relativity (spin-free X2C), Gaussian nuclei, density fitting and no spin–orbit coupling. The basis is Dyall's uncontracted all-electron triple-zeta one, to which we added even-tempered diffuse functions, and d and f functions in its gaps. It has no counterpoise correction. Of the functionals, r²SCAN is the main one, and only ωB97M-V has a term for dispersion.", "search": "At each distance r²SCAN searched the spins and the numbers of filled σ, π, δ and φ orbitals, in the like double-zeta basis, with real orbitals and the symmetry C2v. It moved one electron at a time, tried the neighbouring distances' configurations and orbitals, and tried opposite spins on the two atoms. The other methods ranked up to twelve of its configurations within 2 eV of its lowest, in that basis. Its own lowest few and each of theirs were then run in the triple-zeta basis, where each method gives its lowest. They all start from r²SCAN's orbitals, so they can miss a state that it puts higher or lacks, as where Hartree–Fock would part the two spins further, or slide into another of the same symmetry. No solution's stability was tested, so one may be a saddle point, and too high. For each free atom, up to eight within 2 eV were run in every method. A d-block atom was also run from every high-spin filling of its s and d orbitals, and of their hybrids. Under about 100 eV, Hartree–Fock then made a like search of its own for the pair, and gives the lower of its two results. MP2 and CCSD(T) weren't run on that search's states.", "correlated_methods": "CCSD(T) is unrestricted MP2 in the triple-zeta basis, plus the difference between CCSD(T) and MP2 in the double-zeta one, without its highest empty orbitals. For the pair it's the lowest over the configurations that are lowest in r²SCAN, ωB97M-V or MP2. A run with an amplitude over 0.6 has broken down, and isn't counted, for the pair or for an atom. CCSD(T) also needs the same Hartree–Fock determinant in both bases. So under 100 eV it isn't given where a jump in the difference between their MP2 correlation energies suggests otherwise, as at about 0.2% of points. MP2 and CCSD(T) correlate the outer 36 of the 96 electrons, and are given only at distances where a gap still lies between those and the rest. In MP2 tests of four heavy pairs that freeze shallow shells, that raised the repulsion by up to 4% at 20 to 110 eV, and by up to 16% at a few eV.", "formulas": "ZBL, Kr–C and Molière aren't calculations of this pair. They're the general screened Coulomb formulas that simulators of sputtering and implantation use, with the last two on Firsov's screening length, as in SDTrimSP's manual (Mutzke et al., report IPP 2019-02).", "numerical_checks": "A sample of 89 pairs was searched again, about twice as widely. Atoms with open d shells are the hardest to search, and there is one such atom in 39 of those pairs, and two in 14. Of the sample's 1845 distances, the second search was over 0.05 eV lower at 5 (at worst by 0.08 eV, for Mg–La at 2.2 Å, or 4% of its energy of 2.11 eV), and the first at 4 (at worst by 0.12 eV, for Br–Zr at 2 Å, or 7.1% of its energy of -1.67 eV). At 24 test geometries of 12 pairs, a much finer grid, exact integrals on the same density, and dropping fewer nearly dependent functions each moved r²SCAN's repulsion by at most 0.004 eV, and at most 0.7%.", "lab_check": "This sort of pair hasn't been checked against measurements, which we have only for pairs of noble gases. Pairs of noble gases missed our check against 26 curves of 14 pairs, which were fitted to the scattering of fast beams between 1954 and 1974, and mostly come from one review (Leonas, Sov. Phys. Usp. 15, 266 (1973)). At the middles of those curves, from 0.4 to 78 eV, r²SCAN's closest approach is off by a mean 5.4% (the mark was 5%, the signed mean is +3.7% and the worst 13%), CCSD(T)'s by 5.4% and the ZBL formula's by 9.7%. In its changes between pairs, of a mean 0.61 Å, r²SCAN is off by 21% (the mark was a third), with the right sign in 219 of the 222 over 0.1 Å.", "free_atoms_in_r²SCAN": {"Cd": {"spin": 0, "highest_filled_level_eV": -5.84}}, "energies_eV": [{"distance_Å": 0.35, "r²SCAN": 8845.4, "LDA": 8819.5, "PBE0": 8839.7, "ωB97M-V": 8845.3, "Hartree–Fock": 8859.6, "ZBL": 8976.8, "Kr–C": 8357.3, "Molière": 9401.6}, {"distance_Å": 0.4, "r²SCAN": 6101.7, "LDA": 6080.3, "PBE0": 6097.6, "ωB97M-V": 6102.0, "Hartree–Fock": 6115.5, "ZBL": 6198.7, "Kr–C": 5736.5, "Molière": 6747.5}, {"distance_Å": 0.45, "r²SCAN": 4409.2, "LDA": 4391.2, "PBE0": 4406.1, "ωB97M-V": 4409.9, "Hartree–Fock": 4423.4, "ZBL": 4400.9, "Kr–C": 4042.5, "Molière": 4947.4}, {"distance_Å": 0.5, "r²SCAN": 3284.7, "LDA": 3271.1, "PBE0": 3282.8, "ωB97M-V": 3286.0, "Hartree–Fock": 3295.6, "ZBL": 3195.7, "Kr–C": 2911.5, "Molière": 3685.0}, {"distance_Å": 0.6, "r²SCAN": 1874.9, "LDA": 1863.2, "PBE0": 1873.2, "ωB97M-V": 1875.8, "Hartree–Fock": 1886.0, "ZBL": 1775.8, "Kr–C": 1591.2, "Molière": 2113.7}, {"distance_Å": 0.7, "r²SCAN": 1074.5, "LDA": 1066.0, "PBE0": 1073.4, "ωB97M-V": 1075.8, "Hartree–Fock": 1083.0, "ZBL": 1040.2, "Kr–C": 917.0, "Molière": 1250.4}, {"distance_Å": 0.8, "r²SCAN": 643.5, "LDA": 637.6, "PBE0": 643.1, "ωB97M-V": 644.8, "Hartree–Fock": 649.9, "ZBL": 633.6, "Kr–C": 549.2, "Molière": 755.9}, {"distance_Å": 0.9, "r²SCAN": 406.5, "LDA": 402.3, "PBE0": 406.6, "ωB97M-V": 408.0, "Hartree–Fock": 412.0, "ZBL": 398.0, "Kr–C": 338.3, "Molière": 464.3}, {"distance_Å": 1.0, "r²SCAN": 263.6, "LDA": 260.4, "PBE0": 263.8, "ωB97M-V": 264.9, "Hartree–Fock": 268.0, "ZBL": 256.6, "Kr–C": 212.8, "Molière": 288.8}, {"distance_Å": 1.1, "r²SCAN": 173.7, "LDA": 171.1, "PBE0": 174.1, "ωB97M-V": 174.9, "Hartree–Fock": 177.6, "MP2": 174.3, "CCSD(T)": 175.2, "ZBL": 169.2, "Kr–C": 135.9, "Molière": 181.4}, {"distance_Å": 1.2, "r²SCAN": 115.4, "LDA": 113.2, "PBE0": 115.9, "ωB97M-V": 116.7, "Hartree–Fock": 119.6, "MP2": 115.3, "CCSD(T)": 116.6, "ZBL": 113.8, "Kr–C": 87.9, "Molière": 115.0}, {"distance_Å": 1.3, "r²SCAN": 76.39, "LDA": 74.63, "PBE0": 76.77, "ωB97M-V": 77.39, "Hartree–Fock": 79.19, "MP2": 76.24, "CCSD(T)": 77.21, "ZBL": 77.95, "Kr–C": 57.37, "Molière": 73.34}, {"distance_Å": 1.4, "r²SCAN": 50.12, "LDA": 48.84, "PBE0": 50.52, "ωB97M-V": 51.01, "Hartree–Fock": 52.15, "MP2": 50.0, "CCSD(T)": 50.78, "ZBL": 54.29, "Kr–C": 37.72, "Molière": 47.07}, {"distance_Å": 1.5, "r²SCAN": 33.13, "LDA": 32.02, "PBE0": 33.54, "ωB97M-V": 33.93, "Hartree–Fock": 34.68, "MP2": 32.96, "CCSD(T)": 33.65, "ZBL": 38.39, "Kr–C": 24.96, "Molière": 30.36}, {"distance_Å": 1.6, "r²SCAN": 22.0, "LDA": 20.92, "PBE0": 22.35, "ωB97M-V": 22.61, "Hartree–Fock": 23.36, "MP2": 21.68, "CCSD(T)": 22.3, "ZBL": 27.52, "Kr–C": 16.59, "Molière": 19.67}, {"distance_Å": 1.8, "r²SCAN": 9.717, "LDA": 8.932, "PBE0": 10.06, "ωB97M-V": 10.24, "Hartree–Fock": 11.16, "MP2": 9.485, "CCSD(T)": 9.982, "ZBL": 14.66, "Kr–C": 7.429, "Molière": 8.353}, {"distance_Å": 2.0, "r²SCAN": 4.329, "LDA": 3.735, "PBE0": 4.626, "ωB97M-V": 4.761, "Hartree–Fock": 5.648, "MP2": 4.178, "CCSD(T)": 4.574, "ZBL": 8.12, "Kr–C": 3.37, "Molière": 3.591}, {"distance_Å": 2.2, "r²SCAN": 1.907, "LDA": 1.45, "PBE0": 2.15, "ωB97M-V": 2.256, "Hartree–Fock": 2.972, "MP2": 1.825, "CCSD(T)": 2.134, "ZBL": 4.636, "Kr–C": 1.545, "Molière": 1.559}, {"distance_Å": 2.4, "r²SCAN": 0.798, "LDA": 0.443, "PBE0": 0.988, "ωB97M-V": 1.073, "Hartree–Fock": 1.655, "MP2": 0.767, "CCSD(T)": 1.004, "ZBL": 2.707, "Kr–C": 0.714, "Molière": 0.683}, {"distance_Å": 2.6, "r²SCAN": 0.287, "LDA": 0.01, "PBE0": 0.43, "ωB97M-V": 0.499, "Hartree–Fock": 0.98, "MP2": 0.287, "CCSD(T)": 0.469, "ZBL": 1.609, "Kr–C": 0.332, "Molière": 0.301}, {"distance_Å": 2.8, "r²SCAN": 0.056, "LDA": -0.163, "PBE0": 0.161, "ωB97M-V": 0.214, "Hartree–Fock": 0.624, "MP2": 0.069, "CCSD(T)": 0.211, "ZBL": 0.968, "Kr–C": 0.156, "Molière": 0.134}, {"distance_Å": 3.0, "r²SCAN": -0.041, "LDA": -0.217, "PBE0": 0.033, "ωB97M-V": 0.071, "Hartree–Fock": 0.399, "MP2": -0.028, "CCSD(T)": 0.084, "ZBL": 0.589, "Kr–C": 0.073, "Molière": 0.06}], "closest_approach": {"about": "The turning point of a head-on collision with that energy in the centre-of-mass frame, by interpolating each method's energies.", "values": [{"energy_eV": 1, "distance_Å": {"r²SCAN": 2.35, "LDA": 2.27, "PBE0": 2.397, "ωB97M-V": 2.419, "Hartree–Fock": 2.592, "MP2": 2.34, "CCSD(T)": 2.401, "ZBL": 2.787, "Kr–C": 2.312, "Molière": 2.307}, "formulas'_errors_in_%_of_r²SCAN's_distance": {"ZBL": 18.6, "Kr–C": -1.6, "Molière": -1.8}, "of_the_methods_but_Hartree–Fock": {"spread_in_%_of_r²SCAN's_distance": 6.3, "against_ZBL": "all stop the atoms closer together"}}, {"energy_eV": 3, "distance_Å": {"r²SCAN": 2.09, "LDA": 2.048, "PBE0": 2.113, "ωB97M-V": 2.123, "Hartree–Fock": 2.197, "MP2": 2.081, "CCSD(T)": 2.11, "ZBL": 2.361, "Kr–C": 2.03, "Molière": 2.043}, "formulas'_errors_in_%_of_r²SCAN's_distance": {"ZBL": 13.0, "Kr–C": -2.9, "Molière": -2.3}, "of_the_methods_but_Hartree–Fock": {"spread_in_%_of_r²SCAN's_distance": 3.6, "against_ZBL": "all stop the atoms closer together"}}, {"energy_eV": 10, "distance_Å": {"r²SCAN": 1.793, "LDA": 1.773, "PBE0": 1.801, "ωB97M-V": 1.806, "Hartree–Fock": 1.831, "MP2": 1.787, "CCSD(T)": 1.8, "ZBL": 1.928, "Kr–C": 1.726, "Molière": 1.758}, "formulas'_errors_in_%_of_r²SCAN's_distance": {"ZBL": 7.5, "Kr–C": -3.8, "Molière": -2.0}, "of_the_methods_but_Hartree–Fock": {"spread_in_%_of_r²SCAN's_distance": 1.8, "against_ZBL": "all stop the atoms closer together"}}, {"energy_eV": 30, "distance_Å": {"r²SCAN": 1.524, "LDA": 1.515, "PBE0": 1.527, "ωB97M-V": 1.53, "Hartree–Fock": 1.536, "MP2": 1.523, "CCSD(T)": 1.528, "ZBL": 1.574, "Kr–C": 1.455, "Molière": 1.503}, "formulas'_errors_in_%_of_r²SCAN's_distance": {"ZBL": 3.2, "Kr–C": -4.5, "Molière": -1.4}, "of_the_methods_but_Hartree–Fock": {"spread_in_%_of_r²SCAN's_distance": 1.0, "against_ZBL": "all stop the atoms closer together"}}, {"energy_eV": 100, "distance_Å": {"r²SCAN": 1.235, "LDA": 1.23, "PBE0": 1.236, "ωB97M-V": 1.238, "Hartree–Fock": 1.244, "MP2": 1.235, "CCSD(T)": 1.237, "ZBL": 1.234, "Kr–C": 1.17, "Molière": 1.231}, "formulas'_errors_in_%_of_r²SCAN's_distance": {"ZBL": -0.1, "Kr–C": -5.2, "Molière": -0.3}, "of_the_methods_but_Hartree–Fock": {"spread_in_%_of_r²SCAN's_distance": 0.6, "against_ZBL": "they disagree on the sign"}}, {"energy_eV": 300, "distance_Å": {"r²SCAN": 0.97, "LDA": 0.967, "PBE0": 0.97, "ωB97M-V": 0.971, "Hartree–Fock": 0.973, "ZBL": 0.964, "Kr–C": 0.926, "Molière": 0.992}, "formulas'_errors_in_%_of_r²SCAN's_distance": {"ZBL": -0.6, "Kr–C": -4.6, "Molière": 2.3}, "of_the_methods_but_Hartree–Fock": {"spread_in_%_of_r²SCAN's_distance": 0.4, "against_ZBL": "all stop the atoms farther apart"}}, {"energy_eV": 1000, "distance_Å": {"r²SCAN": 0.714, "LDA": 0.712, "PBE0": 0.713, "ωB97M-V": 0.714, "Hartree–Fock": 0.715, "ZBL": 0.708, "Kr–C": 0.684, "Molière": 0.744}, "formulas'_errors_in_%_of_r²SCAN's_distance": {"ZBL": -0.8, "Kr–C": -4.2, "Molière": 4.3}, "of_the_methods_but_Hartree–Fock": {"spread_in_%_of_r²SCAN's_distance": 0.3, "against_ZBL": "all stop the atoms farther apart"}}, {"energy_eV": 3000, "distance_Å": {"r²SCAN": 0.516, "LDA": 0.515, "PBE0": 0.516, "ωB97M-V": 0.516, "Hartree–Fock": 0.516, "ZBL": 0.51, "Kr–C": 0.4953, "Molière": 0.536}, "formulas'_errors_in_%_of_r²SCAN's_distance": {"ZBL": -1.1, "Kr–C": -4.0, "Molière": 4.0}, "of_the_methods_but_Hartree–Fock": {"spread_in_%_of_r²SCAN's_distance": 0.2, "against_ZBL": "all stop the atoms farther apart"}}]}, "momentum_transfer_cross_section": {"about": "The classical scattering integral of 1 − cos θ over the impact area, at that energy in the centre-of-mass frame, by our own quadrature. A calculated curve counts only where it's positive, so the pair's attraction is left out. The nuclear stopping is the energy that the moving atom loses to one at rest, integrated over the impact area, and so is that area times half its loss in a head-on collision. It's for the elements' mean masses, and leaves out electronic stopping.", "values": [{"energy_eV": 100, "area_Å²": {"r²SCAN": 5.45, "LDA": 5.41, "PBE0": 5.46, "ωB97M-V": 5.47, "Hartree–Fock": 5.5, "MP2": 5.45, "CCSD(T)": 5.47, "ZBL": 5.52, "Kr–C": 4.91, "Molière": 5.36}, "formulas'_errors_in_%_of_r²SCAN's_area": {"ZBL": 1.3, "Kr–C": -9.9, "Molière": -1.7}, "nuclear_stopping": {"Cd on Cd": {"energy_in_the_laboratory_eV": 200, "eV_Å²": {"r²SCAN": 545.0, "ZBL": 552.0}}}}, {"energy_eV": 300, "area_Å²": {"r²SCAN": 3.5, "LDA": 3.48, "PBE0": 3.5, "ωB97M-V": 3.51, "Hartree–Fock": 3.53, "ZBL": 3.44, "Kr–C": 3.16, "Molière": 3.57}, "formulas'_errors_in_%_of_r²SCAN's_area": {"ZBL": -1.7, "Kr–C": -9.8, "Molière": 2.1}, "nuclear_stopping": {"Cd on Cd": {"energy_in_the_laboratory_eV": 600, "eV_Å²": {"r²SCAN": 1050.0, "ZBL": 1030.0}}}}, {"energy_eV": 1000, "area_Å²": {"r²SCAN": 1.94, "LDA": 1.94, "PBE0": 1.94, "ωB97M-V": 1.95, "Hartree–Fock": 1.95, "ZBL": 1.92, "Kr–C": 1.79, "Molière": 2.1}, "formulas'_errors_in_%_of_r²SCAN's_area": {"ZBL": -1.4, "Kr–C": -8.1, "Molière": 7.9}, "nuclear_stopping": {"Cd on Cd": {"energy_in_the_laboratory_eV": 2000, "eV_Å²": {"r²SCAN": 1940.0, "ZBL": 1920.0}}}}, {"energy_eV": 3000, "area_Å²": {"r²SCAN": 1.07, "LDA": 1.06, "PBE0": 1.06, "ωB97M-V": 1.07, "Hartree–Fock": 1.07, "ZBL": 1.04, "Kr–C": 0.974, "Molière": 1.15}, "formulas'_errors_in_%_of_r²SCAN's_area": {"ZBL": -2.7, "Kr–C": -8.6, "Molière": 8.3}, "nuclear_stopping": {"Cd on Cd": {"energy_in_the_laboratory_eV": 6000, "eV_Å²": {"r²SCAN": 3200.0, "ZBL": 3110.0}}}}]}, "electronic_states": {"about": "In r²SCAN. The screening is the energy as a share of the bare nuclei's repulsion. The spin is the excess of electrons with one spin over those with the other, or 2S. Where S² is well over S(S + 1), the determinant mixes several spin states, and its spin needn't be the true ground state's. Other methods' spins are given where their lowest configuration's differs. A dipole is positive if the second atom's end is. The next configuration's energy is over the lowest's, and is given only where one that was run lies within 1 eV. It has to differ in its numbers of σ, π, δ or φ electrons, or of doubly filled orbitals.", "values": [{"distance_Å": 0.35, "screening": 0.0933, "electrons": "36 σ, 38 π, 18 δ, 4 φ", "spin": 4, "S²": 6.02, "highest_filled_level_eV": -5.0, "starts_tried": 22}, {"distance_Å": 0.4, "screening": 0.0736, "electrons": "36 σ, 37 π, 19 δ, 4 φ", "spin": 2, "S²": 2.01, "highest_filled_level_eV": -3.98, "spin_in_other_methods": {"Hartree–Fock": 4}, "next_configuration_eV": 0.63, "starts_tried": 21}, {"distance_Å": 0.45, "screening": 0.0598, "electrons": "36 σ, 36 π, 20 δ, 4 φ", "spin": 0, "S²": 0.03, "highest_filled_level_eV": -3.76, "spin_in_other_methods": {"Hartree–Fock": 2}, "starts_tried": 24}, {"distance_Å": 0.5, "screening": 0.0495, "electrons": "37 σ, 38 π, 19 δ, 2 φ", "spin": 6, "S²": 12.01, "highest_filled_level_eV": -5.2, "next_configuration_eV": 0.43, "starts_tried": 28}, {"distance_Å": 0.6, "screening": 0.0339, "electrons": "38 σ, 40 π, 18 δ", "spin": 0, "S²": 1.02, "highest_filled_level_eV": -4.34, "spin_in_other_methods": {"LDA": 2, "PBE0": 2, "ωB97M-V": 2, "Hartree–Fock": 2}, "next_configuration_eV": 0.6, "starts_tried": 22}, {"distance_Å": 0.7, "screening": 0.0227, "electrons": "38 σ, 42 π, 16 δ", "spin": 2, "S²": 2.01, "highest_filled_level_eV": -3.4, "next_configuration_eV": 0.92, "starts_tried": 21}, {"distance_Å": 0.8, "screening": 0.0155, "electrons": "38 σ, 42 π, 16 δ", "spin": 2, "S²": 2.01, "highest_filled_level_eV": -5.68, "starts_tried": 13}, {"distance_Å": 0.9, "screening": 0.011, "electrons": "37 σ, 43 π, 16 δ", "spin": 2, "S²": 2.01, "highest_filled_level_eV": -6.44, "next_configuration_eV": 0.76, "starts_tried": 13}, {"distance_Å": 1.0, "screening": 0.00795, "electrons": "37 σ, 43 π, 16 δ", "spin": 2, "S²": 2.01, "highest_filled_level_eV": -5.73, "next_configuration_eV": 0.08, "starts_tried": 12}, {"distance_Å": 1.1, "screening": 0.00576, "electrons": "38 σ, 42 π, 16 δ", "spin": 2, "S²": 2.02, "highest_filled_level_eV": -5.75, "starts_tried": 15}, {"distance_Å": 1.2, "screening": 0.00417, "electrons": "38 σ, 42 π, 16 δ", "spin": 2, "S²": 2.02, "highest_filled_level_eV": -5.06, "starts_tried": 16}, {"distance_Å": 1.3, "screening": 0.00299, "electrons": "39 σ, 41 π, 16 δ", "spin": 2, "S²": 2.01, "highest_filled_level_eV": -4.45, "next_configuration_eV": 0.0, "starts_tried": 14}, {"distance_Å": 1.4, "screening": 0.00212, "electrons": "39 σ, 41 π, 16 δ", "spin": 2, "S²": 2.01, "highest_filled_level_eV": -4.14, "next_configuration_eV": 0.59, "starts_tried": 12}, {"distance_Å": 1.5, "screening": 0.0015, "electrons": "39 σ, 41 π, 16 δ", "spin": 2, "S²": 2.01, "highest_filled_level_eV": -3.89, "spin_in_other_methods": {"LDA": 0, "MP2": 0, "CCSD(T)": 0}, "next_configuration_eV": 0.2, "starts_tried": 12}, {"distance_Å": 1.6, "screening": 0.00106, "electrons": "40 σ, 40 π, 16 δ", "spin": 0, "S²": 0.0, "highest_filled_level_eV": -4.0, "spin_in_other_methods": {"Hartree–Fock": 2}, "next_configuration_eV": 0.13, "starts_tried": 11}, {"distance_Å": 1.8, "screening": 0.000527, "electrons": "40 σ, 40 π, 16 δ", "spin": 0, "S²": 0.0, "highest_filled_level_eV": -4.17, "spin_in_other_methods": {"Hartree–Fock": 2}, "next_configuration_eV": 0.61, "starts_tried": 8}, {"distance_Å": 2.0, "screening": 0.000261, "electrons": "40 σ, 40 π, 16 δ", "spin": 0, "S²": 0.0, "highest_filled_level_eV": -4.31, "next_configuration_eV": 0.98, "starts_tried": 8}, {"distance_Å": 2.2, "screening": 0.000126, "electrons": "40 σ, 40 π, 16 δ", "spin": 0, "S²": 0.0, "highest_filled_level_eV": -4.44, "starts_tried": 8}, {"distance_Å": 2.4, "screening": 5.78e-05, "electrons": "40 σ, 40 π, 16 δ", "spin": 0, "S²": 0.0, "highest_filled_level_eV": -4.57, "starts_tried": 8}, {"distance_Å": 2.6, "screening": 2.25e-05, "electrons": "40 σ, 40 π, 16 δ", "spin": 0, "S²": 0.0, "highest_filled_level_eV": -4.71, "starts_tried": 8}, {"distance_Å": 2.8, "screening": 4.77e-06, "electrons": "40 σ, 40 π, 16 δ", "spin": 0, "S²": 0.0, "highest_filled_level_eV": -4.84, "starts_tried": 8}, {"distance_Å": 3.0, "screening": -3.69e-06, "electrons": "40 σ, 40 π, 16 δ", "spin": 0, "S²": 0.0, "highest_filled_level_eV": -4.97, "starts_tried": 8}]}, "convergence_with_the_basis": [{"distance_Å": 0.5, "r²SCAN_eV": {"double_zeta": 3314.0, "triple_zeta": 3284.7, "quadruple_zeta": 3266.3}, "triple_over_quadruple_in_%": 0.6}, {"distance_Å": 1.0, "r²SCAN_eV": {"double_zeta": 268.8, "triple_zeta": 263.6, "quadruple_zeta": 262.4}, "triple_over_quadruple_in_%": 0.5}, {"distance_Å": 1.5, "r²SCAN_eV": {"double_zeta": 33.56, "triple_zeta": 33.13, "quadruple_zeta": 33.05}, "triple_over_quadruple_in_%": 0.2}, {"distance_Å": 2.0, "r²SCAN_eV": {"double_zeta": 4.413, "triple_zeta": 4.329, "quadruple_zeta": 4.323}, "triple_over_quadruple_in_%": 0.1}], "against_VASP": {"about": "How close VASP's PAW files can come. These are other runs than those above: r²SCAN without spin and with Fermi smearing of 0.3 eV, for the pair and its atoms, so that both codes treat spin and occupations alike. The values are free energies. VASP had its PBE-made files, a cubic box of 11 Å and the stated cutoff. Its error is against PySCF with all electrons, and includes those of its frozen cores, its overlapping spheres, its cutoff and its box, and that of PySCF's basis. The box's reached 3.5% in tests with Cs, at 3 eV. VASP's error is given as a percentage only where the all-electron repulsion is over 3 eV. A null is a run that didn't converge or finish, as VASP's may not where its spheres overlap far.", "values": [{"distance_Å": 1.0, "all_electrons_eV": 263.4, "VASP_eV": {"Cd at 400 eV": 212.1, "Cd_sv_GW at 900 eV": 292.1}, "error_in_%": {"Cd at 400 eV": -19.5, "Cd_sv_GW at 900 eV": 10.9}}, {"distance_Å": 1.1, "all_electrons_eV": 173.9, "VASP_eV": {"Cd at 400 eV": 141.9, "Cd_sv_GW at 900 eV": 182.3}, "error_in_%": {"Cd at 400 eV": -18.4, "Cd_sv_GW at 900 eV": 4.8}}, {"distance_Å": 1.2, "all_electrons_eV": 115.6, "VASP_eV": {"Cd at 400 eV": 95.71, "Cd_sv_GW at 900 eV": 117.1}, "error_in_%": {"Cd at 400 eV": -17.2, "Cd_sv_GW at 900 eV": 1.3}}, {"distance_Å": 1.3, "all_electrons_eV": 76.11, "VASP_eV": {"Cd at 400 eV": 65.55, "Cd_sv_GW at 900 eV": 76.56}, "error_in_%": {"Cd at 400 eV": -13.9, "Cd_sv_GW at 900 eV": 0.6}}, {"distance_Å": 1.4, "all_electrons_eV": 49.92, "VASP_eV": {"Cd at 400 eV": 45.41, "Cd_sv_GW at 900 eV": 50.3}, "error_in_%": {"Cd at 400 eV": -9.0, "Cd_sv_GW at 900 eV": 0.8}}, {"distance_Å": 1.5, "all_electrons_eV": 32.84, "VASP_eV": {"Cd at 400 eV": 31.54, "Cd_sv_GW at 900 eV": 33.09}, "error_in_%": {"Cd at 400 eV": -4.0, "Cd_sv_GW at 900 eV": 0.8}}, {"distance_Å": 1.6, "all_electrons_eV": 21.69, "VASP_eV": {"Cd at 400 eV": 21.8, "Cd_sv_GW at 900 eV": 21.83}, "error_in_%": {"Cd at 400 eV": 0.5, "Cd_sv_GW at 900 eV": 0.6}}, {"distance_Å": 1.8, "all_electrons_eV": 9.569, "VASP_eV": {"Cd at 400 eV": 10.12, "Cd_sv_GW at 900 eV": 9.608}, "error_in_%": {"Cd at 400 eV": 5.7, "Cd_sv_GW at 900 eV": 0.4}}, {"distance_Å": 2.0, "all_electrons_eV": 4.248, "VASP_eV": {"Cd at 400 eV": 4.529, "Cd_sv_GW at 900 eV": 4.261}, "error_in_%": {"Cd at 400 eV": 6.6, "Cd_sv_GW at 900 eV": 0.3}}, {"distance_Å": 2.2, "all_electrons_eV": 1.86, "VASP_eV": {"Cd at 400 eV": 1.972, "Cd_sv_GW at 900 eV": 1.869}}, {"distance_Å": 2.4, "all_electrons_eV": 0.77, "VASP_eV": {"Cd at 400 eV": 0.817, "Cd_sv_GW at 900 eV": 0.781}}]}, "run_times": ["a free atom's levels in PySCF, in r²SCAN and then Hartree–Fock, to choose its frozen core (1 atoms): 3 s on 16 vCPUs (AMD EPYC).", "all-electron runs of a free atom in PySCF: a search of its configurations in r²SCAN, and then LDA, PBE0, ωB97M-V, Hartree–Fock, MP2 and CCSD(T) (1 atoms): 17 s on 16 vCPUs (AMD EPYC).", "all-electron runs of the pair at each distance in PySCF: a search of its configurations in r²SCAN, and then LDA, PBE0, ωB97M-V, Hartree–Fock, MP2 and CCSD(T) (2 atoms): 5,691 s on 32 vCPUs (AMD EPYC).", "a search of the pair's configurations, in all-electron Hartree–Fock in PySCF (2 atoms): 1,271 s on 16 vCPUs (Intel Xeon).", "all-electron r²SCAN single points without spin in PySCF, of the pair and its atoms (2 atoms): 152 s on 16 vCPUs (Intel Xeon)."]}